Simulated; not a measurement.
{"formula": "Pt3In", "space_group": "Pm-3m", "property": "pair of antisites", "of": {"defect": "In and Pt on each other's sites", "charge": 0}, "method": {"name": "r²SCAN supercell, relaxed in a fixed cell", "program": "dft", "known_error": "It wasn't checked against measurement; in seven tests a larger cell changed it by up to 0.34 eV, and may change it by more where the two atoms aren't neighbours or leave their sites."}, "notes": ["Two nearby atoms of unlike elements, from among In and Pt, were exchanged in a supercell of 48 atoms that repeats every 9.8 Å, and all atoms were relaxed in the fixed cell.", "The values leave out spin–orbit coupling."], "caution": "The crystal's structure or ground state is in some doubt; see the notes after the results.", "values": {"energy_to_exchange_two_nearby_atoms_eV": 1.33}, "structure": {"cell": {"a": 4.014}, "sites": [["Pt", "3c", 0, 0.5, 0.5], ["In", "1a", 0, 0, 0]], "relaxed_in": "r²SCAN", "starting_structure": "a measured one from the Crystallography Open Database"}, "ground_state": {"method": "r²SCAN", "program": "dft", "energy_above_hull_meV_per_atom": 0, "magnetic_order": "none"}, "notes_on_the_results": {"notes": ["The pair is In–Pt (2.84 Å), whose exchange takes 1.33 eV.", "The mean distance to the atoms that were nearest to each site goes from 2.84 to 2.81 Å with Pt on In's site (11 Pt and 1 In) and from 2.84 to 2.85 Å with In on Pt's site (9 Pt and 3 In, which end at 2.78 to 3.05 Å).", "A learned potential (PET-OMat) gave DFT its first guess, and found no other low minimum by pushing the atoms around this pair, leaving aside any in which it goes back.", "The remaining notes are on the crystal's structure and ground state.", "Learned potentials relaxed some other structures of this formula and put them higher, and DFT didn't calculate them, so one may still be lower."]}, "run_times": {"this_property": ["The learned potential PET-OMat, relaxations of a supercell with an antisite pair (48 atoms, 1 defect position): 20 s on 16 vCPUs (Intel Xeon).", "r²SCAN relaxation in a fixed cell, 2 runs (48 atoms, 3×3×3 k-mesh): 6.7 min (3 steps) and 9.5 min (4 steps) on 16 vCPUs (AMD EPYC).", "r²SCAN single point, 3 runs (48 atoms): from 4.7 min (3×3×3 k-mesh, spin-polarised) to 26 min (192 k-points) on 16 vCPUs, summing to 37 min.", "r²SCAN single point, 2 runs (4 atoms): 3 s (324 k-points) and 16 s (2,304 k-points) on 4 vCPUs (AMD EPYC).", "Together these used 14 vCPU-hours.", "Its runs, timed or not, include those on the perfect crystal."]}}